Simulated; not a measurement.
{"formula": "Mn4GaAl3", "space_group": "Pmmm", "property": "Bader charges", "method": {"name": "r²SCAN, with Bader's analysis of the density", "program": "our DFT code", "known_error": "In our tests on over 100 crystals, our DFT code's and VASP's mean charges of an element differed by 0.01 e in the median, and by about 0.3 e at most, in perchlorates, where our DFT code's match a calculation with all the electrons."}, "notes": ["Sites are numbered by element in the order of the structure's list, and are given only where an element's atoms differ by 0.05 e or more.", "A Bader charge is not an oxidation state: in a salt it's usually smaller, and in an alloy it also counts how the atoms share the space.", "Our own script averages the atoms' charges, and gives any maximum of the density on a bond between two like atoms of a non-metal or metalloid to those atoms.", "Electrons between the atoms, as in an electride, count as an atom's unless the density has a maximum there.", "The remaining notes are on the crystal's structure and ground state.", "r²SCAN can give a metal moments that are too large, or that the real one lacks, and can choose the wrong order.", "r²SCAN's large moments on Mn made several metals' volumes over 5% too large in our tests."], "caution": "The crystal's structure or ground state is in some doubt; see the notes after the results.", "values": {"mean_charges_e": {"Mn": -0.26, "Ga": -0.68, "Al": 0.57}, "charges_of_unlike_sites_e": {"Mn1": -0.05, "Mn2": -0.47, "Mn3": -0.26, "Al1": 0.5, "Al2": 0.61}, "mean_basin_volumes_Å3": {"Mn": 14.8, "Ga": 16.9, "Al": 11.8}}, "structure": {"cell": {"a": 3.614, "b": 3.927, "c": 7.858}, "sites": [["Mn", "1a", 0, 0, 0], ["Mn", "1c", 0, 0, 0.5], ["Mn", "2r", 0, 0.5, 0.2491], ["Ga", "1f", 0.5, 0.5, 0], ["Al", "1h", 0.5, 0.5, 0.5], ["Al", "2s", 0.5, 0, 0.252]], "relaxed_in": "r²SCAN", "starting_structure": "a calculated one from the Alexandria database"}, "ground_state": {"method": "r²SCAN", "program": "our DFT code", "energy_above_hull_meV_per_atom": 0, "magnetic_order": "antiferromagnetic"}, "notes_on_the_results": {"notes": ["The remaining notes are on the crystal's structure and ground state.", "Against the structure on which the magnetic orders were first compared, the lowest one's relaxation strains the crystal by up to 2.9%."]}, "run_times": {"this_property": ["Our DFT code, r²SCAN single point with Bader charges (16 atoms, 400 k-points, spin-polarised): 30 s on 16 vCPUs (AMD EPYC)."]}}